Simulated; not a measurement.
{"formula": "Ba2LaFeO6", "space_group": "Fm-3m", "property": "effective masses", "method": {"name": "r²SCAN+U without spin–orbit coupling or phonons, as the bare bands' conductivity masses, averaged over each edge's carriers at 300 K", "program": "The DFT code and BoltzTraP2 26.3.1"}, "notes": ["The distance to the next band is the least at one k-point, among the states within 0.1 eV of the edge.", "The masses are averaged over magnetic domains.", "The moments are held in their order, which a real crystal may have lost at 300 K. Another order, even of nearly the same energy, can halve or double a heavy mass.", "These masses can depend strongly on the U, and with the same U two codes differed by a quarter in one of our tests. Real carriers in such a crystal may hop as small polarons, which are left out.", "The remaining notes are on the crystal's structure and ground state.", "In our tests on oxides, the gap in r²SCAN with a U missed measured ones by 0.5 eV on average, and was about as often too wide as too narrow.", "r²SCAN+U can choose the wrong magnetic order, or give one to a crystal that really has none."], "caution": "Some of these results are doubtful; see the notes after them.", "structure": {"cell": {"a": 8.406}, "sites": [["Ba", "8c", 0.25, 0.25, 0.25], ["La", "4a", 0, 0, 0], ["Fe", "4b", 0.5, 0.5, 0.5], ["O", "24e", 0.2767, 0, 0]], "relaxed_in": "r²SCAN+U (U = 2.5 eV on Fe)", "starting_structure": "a calculated one from the Alexandria database"}, "values": {"electron_mass_mₑ": 1.2, "electron_density_of_states_mass_mₑ": 6.7, "effective_density_of_conduction_states_at_300_K_per_cm3": 4.3e+20, "distance_to_the_next_conduction_band_of_its_spin_eV": 0.0, "hole_mass_mₑ": 3.4, "hole_density_of_states_mass_mₑ": 10, "effective_density_of_valence_states_at_300_K_per_cm3": 8.4e+20, "distance_to_the_next_valence_band_of_its_spin_eV": 0.0}, "ground_state": {"method": "r²SCAN+U", "program": "dft", "energy_above_hull_meV_per_atom": 39, "magnetic_order": "antiferromagnetic"}, "notes_on_the_results": {"notes": ["Two bands of one spin meet at the conduction bottom.", "Three bands of one spin meet at the valence top.", "The gap of these bands, 1.58 eV, is well under HSE06's, 2.66, but HSE06 can overstate the gaps of such compounds, so either may be the nearer.", "The magnetic cell is twice as large as the crystal's primitive cell. That folds the bands, so the next band can be the same one, brought from another wavevector.", "A check of the slopes at some points suggests that the interpolation makes the holes about 9% too heavy.", "The remaining notes are on the crystal's structure and ground state.", "In rougher runs, whose k-points may differ, another magnetic order has nearly the lowest one's energy, and a gap in r²SCAN+U that is about 0.5 eV narrower."], "on_the_method": {"known_error": "We have no test on magnets or on bands as narrow as its holes', whose masses depend strongly on the functional and the U, and whose real carriers often hop as small polarons."}}, "run_times": {"this_property": ["r²SCAN+U single point with band energies, 6 runs (20 atoms, 256 k-points, spin-polarised): from 15 s (bands at 11 k-points) to 1.7 min (bands at 320 k-points) on 16 vCPUs (AMD EPYC), summing to 4.9 min.", "BoltzTraP2, band interpolation and Boltzmann transport (20 atoms, 22 bands, 437 irreducible k-points): 21 s on 4 vCPUs (AMD EPYC).", "Together these used 79 vCPU-minutes."]}}